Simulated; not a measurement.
{"formula": "RbCrCl3", "space_group": "P-1", "property": "dielectric response", "method": {"name": "r²SCAN+U+rVV10 (U = 1 eV on Cr) finite displacements for the vibrations and the Born charges, by forces and Berry phases, and HSE06 perturbation theory for the electronic permittivity, at 0 K, in its magnetic order", "program": "dft", "known_error": "In our tests of this method on magnetic insulators in which HSE06 gave a value, most of them with a U, the electronic permittivity was typically 5% from the measured one (12 crystals, whose mean errors reached 10%), and the static one typically 7% (15, many measured at room temperature, whose mean errors reached 21%)."}, "notes": ["Perturbation theory here doesn't take r²SCAN with spin, so the electronic permittivity is HSE06's, on the same structure.", "The indices and the reflectance, at normal incidence, hold well below the gap and above the vibrations, and the polarisability is by Clausius and Mossotti's relation. A single permittivity is a mean over directions, and the single index and the reflectance follow from the mean electronic permittivity. The principal indices are listed lowest first, and the birefringence is their spread.", "Tensors have x along a and y in the plane of a and b, and a Born tensor is that of the atom at its site's listed position, with a row for each direction of the field. An element's sites are numbered in the structure's order.", "The listed frequencies are harmonic, at Γ and transverse, with each degenerate set given once. Stability away from Γ wasn't calculated.", "The remaining notes are on the crystal's structure and ground state.", "In our tests on five chlorides and bromides, the gap in r²SCAN with a U was up to 1.5 eV too narrow.", "r²SCAN+U+rVV10 can choose the wrong magnetic order, or give one to a crystal that really has none.", "With a U, an order of the d orbitals can distort a crystal far more than it really does."], "values": {"static_permittivity": 6.8, "electronic_permittivity": 2.87, "ionic_permittivity": 3.93, "refractive_index": 1.69, "principal_refractive_indices": [1.663, 1.672, 1.747], "birefringence": 0.084, "reflectance_below_the_gap": 0.066, "electronic_polarisability_Å3_per_formula_unit": 11.9, "static_permittivity_tensor": [[8.08, 0.44, -0.56], [0.44, 5.92, -0.4], [-0.56, -0.4, 6.4]], "electronic_permittivity_tensor": [[3.05, 0.01, -0.02], [0.01, 2.77, -0.01], [-0.02, -0.01, 2.79]], "born_charges_e": [{"site": "Rb", "mean": 1.3, "tensor": [[1.2, -0.04, 0.05], [-0.05, 1.35, 0], [0.07, 0, 1.35]]}, {"site": "Cr1", "mean": 1.79, "tensor": [[2.35, 0.05, -0.03], [0.08, 1.34, 0.02], [-0.1, 0.02, 1.66]]}, {"site": "Cr2", "mean": 1.8, "tensor": [[2.37, 0.01, -0.07], [0.05, 1.62, -0.13], [-0.12, -0.13, 1.4]]}, {"site": "Cl1", "mean": -1.07, "tensor": [[-1.19, 0.03, 0.06], [0.01, -0.69, 0.01], [0.04, 0.02, -1.32]]}, {"site": "Cl2", "mean": -0.95, "tensor": [[-1.18, 0.05, -0.06], [0.02, -0.97, -0.23], [0, -0.23, -0.71]]}, {"site": "Cl3", "mean": -1.07, "tensor": [[-1.19, -0.07, 0], [-0.04, -1.16, 0.28], [0, 0.28, -0.85]]}], "infrared_active_frequencies_cm-1": [46, 73, 76, 89, 111, 131, 143, 155, 161, 162, 185, 255, 309, 311, 328], "permittivity_that_each_adds": [1.32, 0.75, 0.23, 0.27, 0.01, 0.46, 0.02, 0.07, 0.16, 0.14, 0.02, 0.19, 0.12, 0.16, 0.0], "other_optical_frequencies_cm-1": [43, 55, 60, 70, 105, 124, 126, 129, 203, 205, 238, 274], "highest_polar_longitudinal_frequency_cm-1": 341}, "structure": {"cell": {"a": 6.209, "b": 6.907, "c": 6.92, "alpha": 61.02, "beta": 89.94, "gamma": 87.79}, "sites": [["Rb", "2i", 0.246, 0.6665, 0.6636], ["Cr", "1a", 0, 0, 0], ["Cr", "1d", 0.5, 0, 0], ["Cl", "2i", 0.1975, 0.165, 0.6652], ["Cl", "2i", 0.2419, 0.1585, 0.1563], ["Cl", "2i", 0.3103, 0.6648, 0.1636]], "relaxed_in": "r²SCAN+U+rVV10 (U = 1 eV on Cr)", "starting_structure": "a calculated one from the Materials Project"}, "ground_state": {"method": "r²SCAN+U+rVV10", "program": "dft", "energy_above_hull_meV_per_atom": 0, "magnetic_order": "antiferromagnetic"}, "notes_on_the_results": {"notes": ["Of the 3.93 that the ions add to the mean permittivity, 1.32 comes from the vibration at 46 cm⁻¹ (kinetic energy 64% Rb, 22% Cl and 14% Cr), 0.75 from that at 73 cm⁻¹ (63% Rb, 24% Cl and 13% Cr) and 0.46 from that at 131 cm⁻¹ (59% Cr and 40% Cl). The polar vibrations' mean frequency, weighted by what each adds and taken over inverse squares, is 66 cm⁻¹.", "The lowest optical vibration's kinetic energy is 96% Rb, and the highest one's 53% Cr and 47% Cl.", "The structure's symmetry forbids piezoelectricity.", "For comparison, the crystal was relaxed again and calculated wholly in PBEsol, with a U of 2.8 eV on Cr, without dispersion forces. Its volume there is 2.4% larger. Its gap on the k-mesh is then 1.87 eV. That gives a mean electronic permittivity of 3.07 and a static one of 8.25, with the lowest vibration at 38 cm⁻¹. That relaxation, and any run in PBEsol with phonons or Berry phases, count in this record's times, but not in its values.", "The remaining notes are on the crystal's structure and ground state.", "The crystal's relaxation began in space group C2/m with 10 atoms in the primitive cell, and didn't keep that symmetry."]}, "run_times": {"this_property": ["r²SCAN+U+rVV10 finite-difference Γ-point phonons with their ground state (20 atoms, 32 k-points, spin-polarised): 7.4 min on 16 vCPUs (AMD EPYC).", "r²SCAN+U+rVV10 single point with Berry-phase polarisation, 31 runs (20 atoms, 60 k-points, spin-polarised): 18 to 45 s each on 16 vCPUs (AMD EPYC), summing to 19 min.", "HSE06 single point (20 atoms, 8 k-points, spin-polarised): 4.0 min on 16 vCPUs (AMD EPYC).", "HSE06 DFPT permittivity and Born charges with their ground state (20 atoms, 8 k-points, further k-points of its own for the field's response, spin-polarised): 4.5 min on 32 vCPUs (AMD EPYC).", "PBEsol+U single point, 3 runs (20 atoms, spin-polarised): from 8 s (24 k-points) to 18 s (72 k-points) on 16 vCPUs (AMD EPYC), summing to 35 s.", "PBEsol+U single point, 2 runs (20 atoms, 12 k-points, spin-polarised, light settings): 10 to 13 s each on 4 vCPUs (AMD EPYC).", "PBEsol+U search for the lowest filling of the orbitals, 2 runs (20 atoms, 6 k-points, spin-polarised, light settings): 7 to 8 s each on 4 vCPUs (AMD EPYC).", "PBEsol+U relaxation, 2 runs (20 atoms, spin-polarised): 18 s (24 k-points, 6 steps) and 27 s (18 k-points, 12 steps) on 16 vCPUs (AMD EPYC).", "PBEsol+U single point with band energies, 3 runs (20 atoms, 72 k-points, spin-polarised): from 22 s (bands at 15 k-points) to 41 s (bands at 105 k-points) on 16 vCPUs (AMD EPYC), summing to 95 s.", "PBEsol+U DFPT Γ-point phonons, permittivity and Born charges with their ground state (20 atoms, 32 k-points, further k-points of its own for the field's response, spin-polarised): 1.9 min on 16 vCPUs (AMD EPYC).", "Together these used 12 vCPU-hours."]}}